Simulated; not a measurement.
{"what": "One Ar atom of 50 eV hits Si(100)-(2×1), with one H on each dimer atom, at 30° from the normal, as an ion from a plasma would", "aimed_at": "point 2 of an evenly scattered sequence, travelling at 36° from the x axis", "series": "Other records change one of the energy, the projectile, the angle, the aim and the surface.", "method": "Born–Oppenheimer dynamics on r²SCAN forces from plane-wave PAW DFT in VASP, at a cutoff of 400 eV, with the PAW files Si_GW, H_GW and Ar_GW, the Γ point, Gaussian smearing of 0.08 eV and no dipole correction. Our script moved the atoms by velocity Verlet, with a varying time step. The slab was relaxed in r²SCAN, to forces of 0.04 eV/Å, and starts at rest, with no thermal or zero-point motion. The Ar arrives as a neutral atom with 50 eV far from the surface, and stands for an ion that has been neutralised on its way in. The atoms at the slab's back are on weak springs, with friction and a mass of at least 16 daltons, so that they take up the shock as a deep solid would. Atoms over 6.1 Å to the side of the first contact have a weaker friction, which takes up what would have spread sideways, unless the projectile has touched them or they're off their sites. Spin-polarised states are tried as atoms come loose. They're also tried every 70 steps while a bond is broken. From 158 fs on, up to 32 more trials come every four steps while a recoil of B, C, N, O, S, Se, Mo or W that has been torn from its bonds has no moment, or has come back with a high spin (when a lower one is tried), and up to 20 of them every ten steps while a bond is broken and there's no spin. A torn recoil counts as loose. If a trial's state is lower, and the atom or group that gains the moment is loose, that gets the difference back as motion, having been pulled back by too high a state. Otherwise the difference is lost. Whatever comes clear of the slab is taken out of the cell, and its energy is corrected for the rest of its way by calculating it and the slab apart. The run ends 60 fs after the last atom had 1 eV or was on its way out, or at a limit of time or steps. It goes on for up to 510 fs after the hardest collision while a halogen, or a projectile heavier than He, is driven in and most of the energy is potential, since it may then rebound. If a bond has changed, an atom other than H is over 2 Å from its place, or the slab has gained or lost an atom, it's then relaxed with its back held, which is a sudden quench. Any fall to another spin state that VASP made by itself, between trials, counts in the total's error.", "surface": "The slab was cut from the bulk crystal, with 7 atomic layers and an H-capped back. The lowest 2 layers and their H are held. This is the flat monohydride, whereas a wafer that was last cleaned in HF is rougher and richer in H. For this impact it was repeated sideways, to 2 times the area and thickened by 2.7 Å of its crystal. The cell is Si₁₄₄H₄₈, over 236 Å², and 13.1 Å thick. Here only 64 atoms count as its back, and the rest are free.", "known_errors": "This is one trajectory, and no yield or mean. The first collision changes smoothly with the aim and the energy, but what leaves and what damage stays can change wholly with a shift of a few tenths of an Å, as a real surface's vibrations would bring. The surface is undamaged, where one under a plasma is soon disordered. The electrons stay in their ground state, so an ion's neutralisation energy and any heating of the electrons are left out. Along the part of its path that lies no more than 1 Å outside the slab, Lindhard and Scharff's formula puts the projectile's loss to them at 2.5 eV (5% of its energy), which is only a rough guide for so slow an atom. The usual cells' sizes and frictions were tested with the learned potential NEP89 and a ZBL repulsion, on 780 impacts of Ar at 25 to 75 eV on 13 surfaces, against cells of about 800 to 1,500 atoms, which for the amorphous ones were wider but no deeper. The projectile's fate was the same in 97%, and the energy that it kept differed by a mean 0.4% of the impact's. Where either cell lost an atom off its top, both lost as many in about 70%. The counts of broken bonds differed by 28% of their mean. This sort of impact hasn't been checked against measurements.", "doubts": ["Some of these results are doubtful; see the notes after them."], "depths": "Depths count down from the host's top, which is the highest atom of its own elements in the slab at rest, outside any loose molecule, and are negative above that. Bonds are judged by distance.", "first_atoms_near_the_line_of_flight_in_r²SCAN": [{"atom": "H", "depth_Å": -1.4, "off_the_line_by_Å": 1.15, "bonded_to": "1 Si", "its_shortest_bond_Å": 1.49, "Bader_charge_e": -0.62}, {"atom": "Si", "depth_Å": 0.0, "off_the_line_by_Å": 1.89, "bonded_to": "3 Si and 1 H", "its_shortest_bond_Å": 1.49, "Bader_charge_e": 0.69}, {"atom": "Si", "depth_Å": 1.21, "off_the_line_by_Å": 0.76, "bonded_to": "4 Si", "its_shortest_bond_Å": 2.35}, {"atom": "Si", "depth_Å": 0.0, "off_the_line_by_Å": 1.62, "bonded_to": "3 Si and 1 H", "its_shortest_bond_Å": 1.49, "Bader_charge_e": 0.69}], "outcome_in_r²SCAN": "The Ar is reflected, and keeps 1.50 eV (3.0% of its energy). Nothing else leaves within 394 fs. Once relaxed, atoms of the slab that have moved by over 1 Å: 2 Si and 4 H (the deepest began 1.2 Å beneath the host's top), of which 1 took a like atom's place. The furthest move is 5.89 Å. Bonds between its remaining atoms that are broken: 4 Si–Si and 3 Si–H. New ones: 5 Si–Si and 4 Si–H (1.50 to 2.63 Å).", "the_trajectory_in_r²SCAN": {"fs": 394, "steps": 400, "the_projectile's_greatest_depth_Å": 1.76, "its_closest_approaches_Å": {"H": 1.65, "Si": 1.61}, "falls_to_a_lower_electronic_state": ["0.10 eV at 66 fs", "0.03 eV at 158 fs, of which 0.03 went back into motion", "0.05 eV at 345 fs", "0.06 eV at 365 fs"], "what_came_clear": [{"what": "Ar", "through": "the top", "clear_after_fs": 369, "kinetic_energy_far_away_eV": 1.5, "degrees_from_the_normal": 30, "turned_by_degrees": 141, "cost_of_the_rest_of_its_way_when_taken_out_eV": 0.02}], "greatest_kinetic_energy_of_one_of_the_slab's_atoms_eV": {"Si": {"in_the_trajectory": 11.96, "from_a_head-on_collision_of_two_free_atoms": 48.48}, "H": {"in_the_trajectory": 2.17, "from_a_head-on_collision_of_two_free_atoms": 4.8}}, "where_the_energy_is_at_the_end_eV": {"the_motion_of_all_that_left": 1.5, "the_motion_of_all_that_stayed": 11.97, "potential_energy": 24.72, "taken_up_by_friction": 11.33, "lost_in_changes_of_electronic_state": 0.22, "lost_by_the_total's_error": 0.26}, "some_steps": {"columns": ["fs", "the projectile's depth, Å", "its kinetic energy, eV", "its nearest atom, Å", "the slab's kinetic energy, eV", "the potential energy, eV"], "rows": [[0.8, -4.34, 50.0, "H 2.99", 0.0, 0.0], [5.0, -3.78, 49.9, "H 2.41", 0.0, 0.1], [9.2, -3.21, 49.32, "H 1.92", 0.03, 0.64], [13.5, -2.66, 47.57, "H 1.66", 0.34, 2.08], [17.7, -2.12, 45.56, "H 1.89", 1.91, 2.51], [21.8, -1.61, 44.21, "Si 2.18", 1.83, 3.94], [26.1, -1.11, 41.4, "Si 2.16", 1.2, 7.38], [30.9, -0.6, 35.32, "Si 1.88", 1.71, 12.95], [36.2, -0.12, 23.06, "Si 1.62", 5.95, 21.01], [51.8, 0.69, 11.43, "Si 2.46", 27.45, 11.06], [144.5, 0.95, 1.12, "H 3.07", 9.46, 37.16], [263.7, -1.55, 1.43, "H 3.63", 12.68, 29.17], [357.1, -3.67, 1.52, "H 3.09", 13.51, 24.84]]}}, "the_hardest_collision": {"about": "The step with the greatest force on the projectile, before anything had left. Its potential energy counts from the slab at rest and the projectile far away, and is a single point in each method on r²SCAN's structures. ", "fs": 36.2, "depth_Å": -0.12, "nearest_atom": "Si", "distance_Å": 1.62, "r²SCAN_force_eV_per_Å": 28.9, "the_projectile's_kinetic_energy_eV": 23.06, "potential_energy_eV": {"r²SCAN": 21.01, "r²SCAN+rVV10": 20.81, "PBEsol": 19.71, "RPBE": 21.41}, "the_methods'_spread": "1.70 eV, which is 3% of the impact's energy"}, "afterwards": {"about": "The slab was relaxed in r²SCAN to forces of 0.06 eV/Å, which can leave a few tenths of an eV of strain. The lasting energy is that of this slab, and of each atom or group that was taken out, relaxed and at rest, over the untouched slab's and the free projectile's. The other methods' are single points on r²SCAN's structures. One k-point couples the damage to its periodic images, so each method's value includes +0.40 eV, by which a shifted 2×2 mesh changes r²SCAN's on the same structures. Each atom's places are those of its periodic image that began nearest the first contact, which needn't be the one that was pushed.", "lasting_energy_eV (negative is downhill)": {"r²SCAN": 7.69, "r²SCAN+rVV10": 7.58, "PBEsol": 6.43, "RPBE": 7.22}, "methods_on_its_sign": "they agree", "starting_places_with_no_like_atom_within_1_Å": "2 Si and 3 H", "the_furthest_moves_of_over_1_Å": ["Si from 2.44 2.75 0.00 to 1.05 8.47 -0.25", "H from 2.81 2.38 1.40 to 3.12 7.43 1.37", "H from 0.09 -0.34 1.40 to 1.36 2.01 -1.39", "H from 3.08 7.55 1.39 to 0.17 7.61 0.64", "H from 0.36 4.83 1.39 to 1.20 3.85 0.97", "Si from 1.51 0.96 -1.21 to 0.73 0.53 -1.92"]}, "starting_structure": {"about": "36 atoms at and beneath the first contact, relaxed in r²SCAN. All places are in Cartesian Å, with x and y from the aim, and z from the host's top. The line of flight crosses x = y = 0 at z = 3.39.", "cell": [[10.872, 10.872, 0.0], [-10.872, 10.872, 0.0], [0.0, 0.0, 27.1]], "r²SCAN_gap_on_these_k-points_eV": 1.33, "atoms": ["H 0.09 -0.34 1.40", "H -2.36 2.11 1.39", "H 2.81 2.38 1.40", "H -2.62 -3.06 1.40", "H 3.08 -3.32 1.39", "H 0.36 4.83 1.39", "H -5.08 -0.61 1.39", "H 5.79 -0.61 1.39", "Si -0.28 0.03 0.00", "Si 2.44 2.75 0.00", "Si -3.00 -2.68 0.00", "Si -1.98 1.73 -0.01", "Si 0.73 4.45 -0.01", "Si -4.70 -0.98 -0.01", "Si 3.45 -3.70 -0.01", "Si 6.17 -0.98 -0.01", "Si 1.51 0.96 -1.21", "Si -1.21 -1.76 -1.21", "Si 4.23 3.68 -1.21", "Si -3.93 -4.48 -1.21", "Si -1.05 3.52 -1.22", "Si -3.77 0.81 -1.22", "Si 4.38 -1.91 -1.22", "Si 1.66 -4.63 -1.22", "Si 2.94 -0.47 -2.45", "Si 0.22 -3.19 -2.45", "Si -2.49 4.96 -2.45", "Si 0.23 2.24 -2.71", "Si -2.49 -0.48 -2.71", "Si 1.59 -1.84 -3.84", "Si 4.30 0.88 -3.84", "Si -1.13 -4.55 -3.84", "Si -1.13 0.88 -4.03", "Si 1.59 3.60 -4.03", "Si -3.84 -1.84 -4.03", "Si 0.26 -0.51 -5.30"]}, "notes_on_the_results": {"doubts": ["The run reached its limit of steps at 394 fs, while an atom was still fast or loose or might rebound, so more might yet have happened."]}, "run_times": ["r²SCAN relaxation in VASP (192 atoms): 1,666 s on 32 vCPUs (AMD EPYC).", "single points of a free atom or molecule in VASP, in several spin states (r²SCAN) (1 atoms): 32 s on 16 vCPUs (AMD EPYC).", "a leg of a r²SCAN trajectory in VASP, 12 runs (193 atoms): 1,787 to 27,247 s each on 32 vCPUs (AMD EPYC, Intel Xeon).", "single points in VASP (r²SCAN, r²SCAN+rVV10, PBEsol, RPBE), 3 runs (192 to 193 atoms): 310 to 391 s each on 32 vCPUs (AMD EPYC).", "single points of a free atom or molecule in VASP, in several spin states (r²SCAN, r²SCAN+rVV10, PBEsol, RPBE) (1 atoms): 54 s on 16 vCPUs (AMD EPYC).", "r²SCAN relaxation in VASP, after an impact (192 atoms): 2,730 s on 32 vCPUs (AMD EPYC).", "single point in VASP (r²SCAN), 2 runs (192 atoms): 576 to 736 s each on 32 vCPUs (AMD EPYC, Intel Xeon).", "r²SCAN single point in VASP, with Bader's charges by critic2 (192 atoms): 299 s on 32 vCPUs (Intel Xeon)."]}